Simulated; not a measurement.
{"formula": "MoCo2Ir", "space_group": "Cmcm", "property": "Bader charges", "method": {"name": "r²SCAN, with Bader's analysis of the density", "program": "our DFT code", "known_error": "In our tests on over 100 crystals, our DFT code's and VASP's mean charges of an element differed by 0.01 e in the median, and by about 0.3 e at most, in perchlorates, where our DFT code's match a calculation with all the electrons."}, "notes": ["A Bader charge is not an oxidation state: in a salt it's usually smaller, and in an alloy it also counts how the atoms share the space.", "Our own script averages the atoms' charges, and gives any maximum of the density on a bond between two like atoms of a non-metal or metalloid to those atoms.", "Electrons between the atoms, as in an electride, count as an atom's unless the density has a maximum there.", "The values leave out spin–orbit coupling.", "The remaining notes are on the crystal's structure and ground state.", "r²SCAN puts the magnetic metals Cr, Fe and Co too low in energy beside many of their compounds, so one that has been made can seem unstable, most of all where that element is among its competing phases.", "r²SCAN can give a metal moments that are too large, or that the real one lacks, and can choose the wrong order."], "structure": {"cell": {"a": 5.336, "b": 8.961, "c": 4.216}, "sites": [["Mo", "4c", 0, 0.1633, 0.25], ["Co", "8g", 0.2454, 0.9212, 0.25], ["Ir", "4c", 0, 0.6621, 0.25]], "relaxed_in": "r²SCAN", "starting_structure": "a calculated one from the Open Quantum Materials Database"}, "values": {"mean_charges_e": {"Mo": 0.91, "Co": 0.02, "Ir": -0.95}, "mean_basin_volumes_Å3": {"Mo": 12.4, "Co": 10.5, "Ir": 17.1}}, "ground_state": {"method": "r²SCAN", "program": "our DFT code", "energy_above_hull_meV_per_atom": 84, "magnetic_order": "antiferromagnetic"}, "run_times": {"this_property": ["Our DFT code, r²SCAN single point with Bader charges (16 atoms, 432 k-points, spin-polarised): 43 s on 16 vCPUs (AMD EPYC)."]}}